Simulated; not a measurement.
{"series": "Films of CaAg2 (space group Imma) with diffuse faces", "what_changes": "the face and the current's direction", "about": "These values are gathered from the members' own records, and the series may have further members that aren't given here. A pair of members is compared in the methods that have both. The methods disagree on it if two put it in opposite orders, each by more than any stated margin, and it's otherwise too close to tell if one is within that margin. Signs are counted likewise. A percentage is null where the mean size is within the margin. Agreement between methods doesn't show that they're right.", "quantities": [{"quantity": "the resistivity at 10 nm and 295 K, in µΩ cm", "methods_and_checks": ["Plane-wave PAW DFT, on perfect crystals, each at its functional's own 0 K lattice. Each film or square line is a flawless single crystal at 295 K, with the bulk's bands, and with walls that are assumed to scatter every electron diffusely. Grain boundaries, liners, surface states and confinement are left out, so the narrowest widths only show that model's limit. It's solved in the relaxation-time approximation, in which each state takes the transport time of the nearest patch of the Fermi surface in the bulk's full Boltzmann solution for scattering by phonons. A mean is over 192 evenly spread orientations, as for long grains in series. This model passed its lab check on elemental metals' films. With diffuse faces the main method differed from 16 measured rises in resistivity of thin single-crystal films, of 6 elemental metals and nearly all from one laboratory, by 39% on average (12 too low), where our limit for passing is 50%, and gave about half of the one magnet's. It differed from 12 less certain values by a factor of 1.5 on average. An earlier study of this model missed a stricter limit on more films. Lines are unchecked. No compound has a firm check. The indices count a conventional cell whose a, b and c are 4.68, 7.27 and 8.12 Å."], "members": [{"member": "(001), with the current along [100]", "r²SCAN": 11.1, "PBEsol": 10.7, "RPBE": 11.9, "r²SCAN with spin–orbit coupling": 11.3}, {"member": "(001), with the current at right angles to [100]", "r²SCAN": 17.7, "PBEsol": 17.0, "RPBE": 18.8, "r²SCAN with spin–orbit coupling": 17.9}, {"member": "(100), with the current along [010]", "r²SCAN": 16.4, "PBEsol": 15.9, "RPBE": 17.8, "r²SCAN with spin–orbit coupling": 16.7}, {"member": "(100), with the current at right angles to [010]", "r²SCAN": 15.5, "PBEsol": 15.6, "RPBE": 16.5, "r²SCAN with spin–orbit coupling": 15.9}, {"member": "(010), with the current along [100]", "r²SCAN": 9.5, "PBEsol": 9.19, "RPBE": 10.3, "r²SCAN with spin–orbit coupling": 9.58}, {"member": "(010), with the current at right angles to [100]", "r²SCAN": 14.6, "PBEsol": 14.4, "RPBE": 15.3, "r²SCAN with spin–orbit coupling": 14.9}, {"member": "(110), with the current along [1-11]", "r²SCAN": 18.1, "PBEsol": 17.8, "RPBE": 19.1, "r²SCAN with spin–orbit coupling": 18.4}, {"member": "(110), with the current at right angles to [1-11]", "r²SCAN": 17.8, "PBEsol": 17.6, "RPBE": 18.9, "r²SCAN with spin–orbit coupling": 18.1}, {"member": "(101), with the current along [11-1]", "r²SCAN": 16.4, "PBEsol": 16.0, "RPBE": 17.1, "r²SCAN with spin–orbit coupling": 16.7}, {"member": "(101), with the current at right angles to [11-1]", "r²SCAN": 16.9, "PBEsol": 16.4, "RPBE": 17.8, "r²SCAN with spin–orbit coupling": 17.1}, {"member": "(011), with the current along [100]", "r²SCAN": 10.1, "PBEsol": 9.72, "RPBE": 10.8, "r²SCAN with spin–orbit coupling": 10.2}, {"member": "(011), with the current at right angles to [100]", "r²SCAN": 17.1, "PBEsol": 16.7, "RPBE": 18.3, "r²SCAN with spin–orbit coupling": 17.4}, {"member": "(111), with the current along [1-10]", "r²SCAN": 18.8, "PBEsol": 18.4, "RPBE": 20.2, "r²SCAN with spin–orbit coupling": 19.1}, {"member": "(111), with the current at right angles to [1-10]", "r²SCAN": 15.4, "PBEsol": 15.3, "RPBE": 16.1, "r²SCAN with spin–orbit coupling": 15.8}], "agreement": {"margin": 0.2, "all methods": {"on_each_member's_sign": {"agree": 14, "disagree": 0}, "on_each_pair's_order": {"agree": 85, "disagree": 0, "too_close_to_tell": 6}}, "PBEsol against r²SCAN": {"on_each_member's_sign": {"agree": 14, "disagree": 0}, "on_each_pair's_order": {"agree": 86, "disagree": 0, "too_close_to_tell": 5}, "mean_difference": -0.335, "mean_absolute_difference_as_percent_of_the_mean_size": 2.3, "mean_absolute_difference_in_changes_between_members_as_percent_of_their_mean_size": 6.5}, "RPBE against r²SCAN": {"on_each_member's_sign": {"agree": 14, "disagree": 0}, "on_each_pair's_order": {"agree": 85, "disagree": 0, "too_close_to_tell": 6}, "mean_difference": 0.964, "mean_absolute_difference_as_percent_of_the_mean_size": 6.3, "mean_absolute_difference_in_changes_between_members_as_percent_of_their_mean_size": 8.7}, "r²SCAN with spin–orbit coupling against r²SCAN": {"on_each_member's_sign": {"agree": 14, "disagree": 0}, "on_each_pair's_order": {"agree": 87, "disagree": 0, "too_close_to_tell": 4}, "mean_difference": 0.263, "mean_absolute_difference_as_percent_of_the_mean_size": 1.7, "mean_absolute_difference_in_changes_between_members_as_percent_of_their_mean_size": 3.1}}}]}